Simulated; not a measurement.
{"formula": "ScInF6", "space_group": "R-3", "property": "Bader charges", "method": {"name": "r²SCAN, with Bader's analysis of the density", "program": "our DFT code", "known_error": "In our tests on over 100 crystals, our DFT code's and VASP's mean charges of an element differed by 0.01 e in the median, and by about 0.3 e at most, in perchlorates, where our DFT code's match a calculation with all the electrons."}, "notes": ["A Bader charge is not an oxidation state: in a salt it's usually smaller, and in an alloy it also counts how the atoms share the space.", "Our own script averages the atoms' charges, and gives any maximum of the density on a bond between two like atoms of a non-metal or metalloid to those atoms.", "The remaining notes are on the crystal's structure and ground state.", "The gap of a halide in r²SCAN is typically 25 to 35% too narrow, by our tests."], "values": {"mean_charges_e": {"Sc": 2.28, "In": 2.26, "F": -0.76}, "mean_basin_volumes_Å3": {"Sc": 8.1, "In": 11.1, "F": 16.4}}, "structure": {"cell": {"a": 5.452, "c": 14.249}, "sites": [["Sc", "3a", 0, 0, 0], ["In", "3b", 0, 0, 0.5], ["F", "18f", 0.0052, 0.4027, 0.7487]], "relaxed_in": "r²SCAN", "starting_structure": "a calculated one, made by putting other elements into a structure from the Materials Project or the Crystallography Open Database and relaxing it with the learned potential PET-OMat"}, "ground_state": {"method": "r²SCAN", "program": "our DFT code", "energy_above_hull_meV_per_atom": 1, "magnetic_order": "none"}, "notes_on_the_results": {"notes": ["The basins leave out 4% of the cell, where the density is under 0.001 electrons per bohr³."]}, "run_times": {"this_property": ["Our DFT code, r²SCAN single point with Bader charges (8 atoms, 7×7×7 k-mesh): 10 s on 4 vCPUs (AMD EPYC)."]}}